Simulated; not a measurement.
{"formula": "Rh2PdSb", "space_group": "I4/mmm", "property": "electric field gradients and quadrupole couplings", "method": {"name": "r²SCAN", "program": "our DFT code", "known_error": "In our tests on 74 crystals, 83 quadrupole couplings of various elements lay typically 10% from the measured ones, and within 25% four times in five, though small ones can be far off."}, "notes": ["The gradients are for atoms at rest. Vzz is the tensor's principal value of largest size. A coupling is the size of eQVzz/h, for the isotope's tabulated quadrupole moment Q (Stone, IAEA, INDC(NDS)-0833, 2021).", "Spin–orbit coupling is left out, which can move the gradients at and beside Sb. In our tests it moved some heavy elements' by next to nothing, and Bi's in Bi₂Se₃ by over half.", "The gradient at Pd is what is left of large parts that cancel. In our repeats of gradients over 0.3 × 10²¹ V/m² that passed our other checks, our DFT code's and VASP's sizes differed by over a quarter at 3 of 36 sites of Pd and 12 of 55 of Pt."], "caution": "Some of these results are doubtful; see the notes after them.", "structure": {"cell": {"a": 4.16, "c": 7.135}, "sites": [["Rh", "4d", 0, 0.5, 0.25], ["Pd", "2a", 0, 0, 0], ["Sb", "2b", 0, 0, 0.5]], "relaxed_in": "r²SCAN", "starting_structure": "a calculated one from the Alexandria database"}, "values": {"sites": {"Rh": {"Vzz_1e21_V_per_m2": 0.52, "asymmetry": 0.0}, "Pd": {"Vzz_1e21_V_per_m2": -1.95, "asymmetry": 0.0, "isotope": "105Pd", "quadrupole_coupling_size_MHz": 31.1, "highest_NQR_line_MHz": 9.32}, "Sb": {"Vzz_1e21_V_per_m2": -4.69, "asymmetry": 0.0, "Vzz_axis": "along c", "isotope": "121Sb", "quadrupole_coupling_size_MHz": 61.5, "highest_NQR_line_MHz": 18.5}}}, "ground_state": {"method": "r²SCAN", "program": "our DFT code", "energy_above_hull_meV_per_atom": 64, "magnetic_order": "none"}, "notes_on_the_results": {"notes": ["By Löwdin's projections, Sb's p orbital along the axis of Vzz holds 1.09 electrons, and the two across it 1.06 each on average. These counts move charge from anions to cations, so they compare only between sites with like neighbours, and to about 0.03 electron. In our tests an imbalance of under 0.2 electron followed the gradient poorly.", "At Rh and Pd, a coarser mesh of k-points may change the gradient by up to a quarter, or by 0.04 × 10²¹ V/m² where it is small."]}, "run_times": {"this_property": ["Our DFT code, r²SCAN single point with electric field gradients (4 atoms, 16,384 k-points): 18 s on 16 vCPUs (AMD EPYC).", "Our DFT code, r²SCAN single point with electric field gradients (4 atoms, 6,400 k-points): 16 s on 4 vCPUs (AMD EPYC).", "Our DFT code, r²SCAN single point (4 atoms, 3,456 k-points): 29 s on 4 vCPUs (AMD EPYC).", "Together these used 7.8 vCPU-minutes."]}}